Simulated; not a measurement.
{"series": "Adatoms on two layers of pseudomorphic Rh on Cu(111)", "what_changes": "the adatom", "about": "These values are gathered from the members' own records, and the series may have further members that aren't given here. A pair of members is compared in the methods that have both. The methods disagree on it if two put it in opposite orders, each by more than any stated margin, and it's otherwise too close to tell if one is within that margin. Signs are counted likewise. A percentage is null where the mean size is within the margin. Agreement between methods doesn't show that they're right.", "quantities": [{"quantity": "barrier for hopping, in the easiest direction, in eV", "methods_and_checks": ["Plane-wave PAW in the DFT code. Sites and paths were searched on a learned potential that was corrected to each member's first method, and were converged in every semilocal one, while any hybrid's values are single points. A barrier for hopping is the highest saddle on the lowest route that was found from the adatom's lowest site to a copy of it, less that site's energy. On flat faces, mostly of metals, r²SCAN+rVV10's barriers have a median error of 26% against 87 measurements, which misses our mark of 20%. No strained, capped, alloyed or partly covered metal was among them."], "members": [{"member": "Co", "note": "Its own record lists a doubt. In r²SCAN+rVV10 and PBEsol its slab has a lower, reconstructed top layer, from which any adsorption energy counts.", "r²SCAN+rVV10": 0.181, "RPBE": 0.143}, {"member": "Cu", "note": "Its own record lists a doubt. In r²SCAN+rVV10 and PBEsol its slab has a lower, reconstructed top layer, from which any adsorption energy counts.", "RPBE": 0.073}, {"member": "Ru", "note": "Its own record lists a doubt, and the adatom is only metastable on the surface.", "r²SCAN+rVV10": 0.285, "RPBE": 0.112}, {"member": "Rh", "note": "Its own record lists a doubt. In r²SCAN+rVV10 and PBEsol its slab has a lower, reconstructed top layer, from which any adsorption energy counts.", "RPBE": 0.117}], "agreement": {"margin": 0.02, "r²SCAN+rVV10 against RPBE": {"on_each_member's_sign": {"agree": 2, "disagree": 0}, "on_each_pair's_order": {"agree": 0, "disagree": 1}, "mean_difference": 0.105, "mean_absolute_difference_as_percent_of_the_mean_size": 82.7, "mean_absolute_difference_in_changes_between_members_as_percent_of_their_mean_size": 435.5}}}, {"quantity": "barrier for hopping, in any other direction, in eV", "methods_and_checks": ["Plane-wave PAW in the DFT code. Sites and paths were searched on a learned potential that was corrected to each member's first method, and were converged in every semilocal one, while any hybrid's values are single points. A barrier for hopping is the highest saddle on the lowest route that was found from the adatom's lowest site to a copy of it, less that site's energy. On flat faces, mostly of metals, r²SCAN+rVV10's barriers have a median error of 26% against 87 measurements, which misses our mark of 20%. No strained, capped, alloyed or partly covered metal was among them."], "members": [{"member": "Co", "note": "Its own record lists a doubt. In r²SCAN+rVV10 and PBEsol its slab has a lower, reconstructed top layer, from which any adsorption energy counts.", "r²SCAN+rVV10": 0.557, "RPBE": 0.143}, {"member": "Ru", "note": "Its own record lists a doubt, and the adatom is only metastable on the surface.", "RPBE": 0.112}, {"member": "Rh", "note": "Its own record lists a doubt. In r²SCAN+rVV10 and PBEsol its slab has a lower, reconstructed top layer, from which any adsorption energy counts.", "r²SCAN+rVV10": 0.353, "RPBE": 0.117}], "agreement": {"margin": 0.02, "r²SCAN+rVV10 against RPBE": {"on_each_member's_sign": {"agree": 2, "disagree": 0}, "on_each_pair's_order": {"agree": 1, "disagree": 0}, "mean_difference": 0.325, "mean_absolute_difference_as_percent_of_the_mean_size": 250.0, "mean_absolute_difference_in_changes_between_members_as_percent_of_their_mean_size": 684.6}}}, {"quantity": "barrier for exchange with a surface atom, in eV", "methods_and_checks": ["Plane-wave PAW in the DFT code. Sites and paths were searched on a learned potential that was corrected to each member's first method, and were converged in every semilocal one, while any hybrid's values are single points. In an exchange the adatom takes a surface atom's place, and that atom becomes the adatom. On flat faces, mostly of metals, r²SCAN+rVV10's barriers have a median error of 26% against 87 measurements, which misses our mark of 20%. No strained, capped, alloyed or partly covered metal was among them."], "members": [{"member": "Co", "note": "Its own record lists a doubt. In r²SCAN+rVV10 and PBEsol its slab has a lower, reconstructed top layer, from which any adsorption energy counts.", "r²SCAN+rVV10": 0.695}, {"member": "Ru", "note": "Its own record lists a doubt, and the adatom is only metastable on the surface.", "PBEsol": 0.73}, {"member": "Rh", "note": "Its own record lists a doubt. In r²SCAN+rVV10 and PBEsol its slab has a lower, reconstructed top layer, from which any adsorption energy counts.", "r²SCAN+rVV10": 0.742, "PBEsol": 0.897}]}, {"quantity": "adsorption energy, in eV", "methods_and_checks": ["Plane-wave PAW in the DFT code. Sites and paths were searched on a learned potential that was corrected to each member's first method, and were converged in every semilocal one, while any hybrid's values are single points. An adsorption energy is from the clean slab and the free atom, and is negative where the atom binds. Against 26 measured adsorption energies of metal atoms, nearly all on metals, r²SCAN+rVV10's median error is 26% (0.53 eV; always guessing the measured median gives 15%), and it binds too strongly in 21. That misses our mark of 10%."], "members": [{"member": "Co", "note": "Its own record lists a doubt. In r²SCAN+rVV10 and PBEsol its slab has a lower, reconstructed top layer, from which any adsorption energy counts.", "r²SCAN+rVV10": -4.222, "PBEsol": -4.764, "RPBE": -3.177}, {"member": "Cu", "note": "Its own record lists a doubt. In r²SCAN+rVV10 and PBEsol its slab has a lower, reconstructed top layer, from which any adsorption energy counts.", "r²SCAN+rVV10": -3.803, "PBEsol": -3.76, "RPBE": -2.601}, {"member": "Mo", "note": "Its own record lists a doubt, and the adatom is only metastable on the surface.", "RPBE": -4.042}, {"member": "Ru", "note": "Its own record lists a doubt, and the adatom is only metastable on the surface.", "PBEsol": -6.239, "RPBE": -3.926}, {"member": "Rh", "note": "Its own record lists a doubt. In r²SCAN+rVV10 and PBEsol its slab has a lower, reconstructed top layer, from which any adsorption energy counts.", "r²SCAN+rVV10": -4.984, "PBEsol": -5.545, "RPBE": -3.688}, {"member": "W", "note": "Its own record lists a doubt, and the adatom is only metastable on the surface. A rearranged structure has an adsorption energy of -8.92 eV in r²SCAN+rVV10. In r²SCAN+rVV10 its slab has a lower, reconstructed top layer, from which any adsorption energy counts.", "r²SCAN+rVV10": -7.202, "PBEsol": -8.05, "RPBE": -5.5}], "agreement": {"margin": 0.02, "all methods": {"on_each_member's_sign": {"agree": 5, "disagree": 0}, "on_each_pair's_order": {"agree": 10, "disagree": 0}}, "PBEsol against RPBE": {"on_each_member's_sign": {"agree": 5, "disagree": 0}, "on_each_pair's_order": {"agree": 10, "disagree": 0}, "mean_difference": -1.89, "mean_absolute_difference_as_percent_of_the_mean_size": 50.1, "mean_absolute_difference_in_changes_between_members_as_percent_of_their_mean_size": 53.6}, "r²SCAN+rVV10 against RPBE": {"on_each_member's_sign": {"agree": 4, "disagree": 0}, "on_each_pair's_order": {"agree": 6, "disagree": 0}, "mean_difference": -1.31, "mean_absolute_difference_as_percent_of_the_mean_size": 35.0, "mean_absolute_difference_in_changes_between_members_as_percent_of_their_mean_size": 22.4}}}]}